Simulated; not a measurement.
{"formula": "ScIr2B2", "space_group": "I4/mmm", "property": "relaxed structure and formation energy", "method": {"name": "r²SCAN", "program": "our DFT code", "known_error": "On alloys and other crystals with few anions or none in our tests, it missed measured formation enthalpies by 0.05 eV per atom and volumes by 1.5% on average. Its competing phases and elements may have used any of our builds. Put on one zero, their energies agreed within 0.13 meV per atom in nine of ten, but about one magnetic run in fifty ended in another state."}, "notes": ["A learned potential took the relaxation's first steps, and DFT finished it. No distortion of lower symmetry was looked for, except any that an order of spins or orbitals brings, so the crystal may be unstable against one.", "The values with spin–orbit coupling rest on a further run, with no atom moved. All the others leave it out. In our tests on six compounds, our DFT code and VASP differed by 0.01 eV per atom on average in the coupling's effect on the formation energy.", "The hull is built from a list of measured and predicted phases of these elements, in the same method. Most of those were relaxed by a learned potential and then loosely by DFT, which in a few left the potential's cell as it was.", "In our tests the cohesive energies of 22 transition metals missed by 0.4 eV per atom on average, and a compound carries its elements' errors in proportion.", "The states at the Fermi level are averaged over about 0.1 eV.", "The formation energy is relative to hcp Sc (ferromagnetic in r²SCAN, unlike the real metal; the moments lower that metal by about 40 meV per Sc atom), fcc Ir and α-rhombohedral B."], "values": {"formation_energy_eV_per_atom": -0.767, "energy_above_hull_meV_per_atom": 47, "cohesive_energy_eV_per_atom": 6.9, "band_gap_eV": 0.0, "states_at_fermi_level_per_eV_per_atom": 0.34, "unenhanced_sommerfeld_coefficient_mJ_per_K2_per_mol_of_atoms": 0.8, "density_g_per_cm3": 12.17, "volume_Å3_per_atom": 12.31, "magnetic_order": "none", "formation_energy_with_spin_orbit_eV_per_atom": -0.754, "band_gap_with_spin_orbit_eV": 0.0, "states_at_fermi_level_with_spin_orbit_per_eV_per_atom": 0.36, "dimensions_of_bonding": 3, "is_polar": false, "nearest_neighbours_Å": {"B–B": 1.98, "Ir–B": 2.21, "Sc–Ir": 2.85}, "neighbours": {"Sc": "8 Ir at 2.85 Å and 8 B at 2.87 Å [2 more B at 3.24 Å]", "Ir": "4 B at 2.21 Å, 4 Ir at 2.70 Å and 4 Sc at 2.85 Å [IrB₄ tetrahedron, angles 105 to 119°]", "B": "1 B at 1.98 Å, 4 Ir at 2.21 Å and 4 Sc at 2.87 Å"}, "shortest_distances_of_other_pairs_Å": {"Sc–Sc": 3.82}, "lowest_mixture_of_other_formulas": [{"formula": "Sc2Ir5B3", "space_group": "P4/mbm", "share_of_atoms": 0.696, "formation_energy_eV_per_atom": -0.839, "structure_is_from": "our own calculations"}, {"formula": "Sc2IrB6", "space_group": "Pbam", "share_of_atoms": 0.235, "formation_energy_eV_per_atom": -0.792, "structure_is_from": "the Materials Project"}, {"formula": "ScIr3B4", "space_group": "P6_3/m", "share_of_atoms": 0.07, "formation_energy_eV_per_atom": -0.63, "structure_is_from": "the Materials Project"}], "energy_above_that_mixture_meV_per_atom": 47}, "structure": {"cell": {"a": 3.816, "c": 8.455}, "sites": [["Sc", "2a", 0, 0, 0], ["Ir", "4d", 0, 0.5, 0.25], ["B", "4e", 0, 0, 0.383]], "relaxed_in": "r²SCAN", "before_relaxation": {"source": "a calculated one, made by putting other elements into a structure from the Materials Project or the Crystallography Open Database and relaxing it with the learned potential PET-OMat", "space_group": "I4/mmm", "cell": {"a": 3.849, "c": 8.401}, "sites": [["Sc", "2a", 0, 0, 0], ["Ir", "4d", 0, 0.5, 0.25], ["B", "4e", 0, 0, 0.3849]]}}, "notes_on_the_results": {"notes": ["Learned potentials relaxed some other structures of this formula and put them higher, and DFT didn't calculate them, so one may still be lower. The nearest is in space group Fddd, and is estimated to lie about 40 meV per atom higher.", "The relaxed crystal is itself among the listed phases, one from Alexandria.", "No lower state came from starting with parallel or opposed spins."]}, "run_times": {"relaxation_and_ground_state": ["The learned potential PET-MAD, first guess at the structure, which DFT may not use (5 atoms): 12 s on 4 vCPUs (Intel Xeon).", "Our DFT code, r²SCAN single point, 9 runs: from 3 s (5 atoms, 600 k-points, light settings) to 14 s (10 atoms, 300 k-points, spin-polarised, light settings) on 4 vCPUs, summing to 71 s.", "Our DFT code, r²SCAN relaxation (5 atoms, 600 k-points, 7 steps): 3 s on one H100 GPU.", "Our DFT code, r²SCAN single point with band energies (5 atoms, 800 k-points, bands at 301 k-points): 3 s on one H100 GPU.", "Our DFT code, r²SCAN single point with density of states (5 atoms, 432 k-points, 3,456-point k-mesh for the density of states): 5 s on 16 vCPUs (Intel Xeon).", "Our DFT code, r²SCAN+SOC single point with density of states (5 atoms, 432 k-points, 3,456-point k-mesh for the density of states): 7 s on 16 vCPUs (AMD EPYC).", "Together these used 8.7 vCPU-minutes and 6 s of an H100."]}}